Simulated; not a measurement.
{"formula": "BaCdNiF6", "space_group": "P-31c", "property": "relaxed structure and formation energy", "method": {"name": "r²SCAN+U (U = 2.4 eV on Ni)", "program": "dft", "known_error": "On oxides and halides with a U in our tests, it missed measured formation enthalpies by 0.03 eV per atom and volumes by 1% on average. Its competing phases and elements may have used any of our builds. Put on one zero, their energies agreed within 0.13 meV per atom in nine of ten, but about one magnetic run in fifty ended in another state."}, "notes": ["A learned potential took the relaxation's first steps, and DFT finished it. No distortion of lower symmetry was looked for, except any that an order of spins or orbitals brings, so the crystal may be unstable against one.", "The hull is built from a list of measured and predicted phases of these elements, in the same method. Most of those were relaxed by a learned potential and then loosely by DFT, which in a few left the potential's cell as it was.", "The energies of the metals with a U, and of O₂, F₂ and Cl₂, each have a shift that is fitted to measured formation enthalpies.", "In our tests on fluorides of Cr and Co, the method favoured the metal's higher valence by about 0.2 eV per metal atom, which bears on the energy above the hull.", "The formation energy is relative to bcc Ba, hcp Cd, Ni's fitted energy and F₂'s fitted energy.", "Our list of phases has no other structure of this formula, so none was compared.", "In our tests on five chlorides and bromides, the gap in r²SCAN with a U was up to 1.5 eV too narrow. We have tested no fluoride, whose gap may be several eV too narrow.", "r²SCAN+U can choose the wrong magnetic order, or give one to a crystal that really has none."], "caution": "Some of these results are doubtful; see the notes after them.", "values": {"formation_energy_eV_per_atom": -2.969, "energy_above_hull_meV_per_atom": 51, "band_gap_eV": 4.63, "gap_is_direct": false, "least_direct_gap_eV": 4.71, "density_g_per_cm3": 4.68, "volume_Å3_per_atom": 16.65, "magnetic_order": "ferromagnetic", "kind_of_order_is_decided_in_this_method": false, "net_moment_μB_per_formula_unit": 2.0, "dimensions_of_bonding": 3, "is_polar": false, "nearest_neighbours_Å": {"Ni–F": 2.02, "Cd–F": 2.23, "Ba–F": 2.61}, "neighbours": {"Ba": "6 F at 2.61 Å [BaF₆ octahedron, angles 86 to 94°]", "Cd": "6 F at 2.23 Å [CdF₆ octahedron, angles 76 to 96°]", "Ni": "6 F at 2.02 Å [NiF₆ octahedron, angles 86 to 93°]", "F": "1 Ni at 2.02 Å, 1 Cd at 2.23 Å (Ni–F–Cd 99°) and 1 Ba at 2.61 Å"}, "shortest_distances_of_other_pairs_Å": {"Cd–Ni": 3.23}, "lowest_mixture_of_other_formulas": [{"formula": "Ba6Ni7F26", "space_group": "Immm", "share_of_atoms": 0.619, "formation_energy_eV_per_atom": -3.204, "structure_is_by_analogy": true}, {"formula": "CdF2", "space_group": "Fm-3m", "share_of_atoms": 0.333, "formation_energy_eV_per_atom": -2.509, "structure_is_from": "the Materials Project"}, {"formula": "BaF2", "space_group": "Fm-3m", "share_of_atoms": 0.048, "formation_energy_eV_per_atom": -4.197, "structure_is_from": "the Materials Project"}], "energy_above_that_mixture_meV_per_atom": 51}, "structure": {"cell": {"a": 5.6, "c": 11.032}, "sites": [["Ba", "2b", 0, 0, 0], ["Cd", "2c", "1/3", "2/3", 0.25], ["Ni", "2d", "2/3", "1/3", 0.25], ["F", "12i", 0.0285, 0.3815, 0.6456]], "relaxed_in": "r²SCAN+U (U = 2.4 eV on Ni)", "before_relaxation": {"source": "a calculated one from the Alexandria database", "space_group": "P-31c", "cell": {"a": 5.695, "c": 11.063}, "sites": [["Ba", "2b", 0, 0, 0], ["Cd", "2c", "1/3", "2/3", 0.25], ["Ni", "2d", "2/3", "1/3", 0.25], ["F", "12i", 0.0295, 0.3823, 0.6451]]}}, "notes_on_the_results": {"notes": ["The lowest orders that were compared lie within 1 meV per magnetic atom of each other, so in this method the crystal would order only below about 10 K, if at all, unless other pairs of spins couple more strongly.", "Through its 6 F, Ba shares corners with 6 Cd and 6 Ni. Through its 6 F, Cd shares edges with 3 Ni, and corners with 6 Ba. Through its 6 F, Ni shares edges with 3 Cd, and corners with 6 Ba.", "The magnetic order is undecided, since the lowest states are too close to rank with confidence.", "Occupations of the d shells' natural orbitals, out of 1 for each spin, with U = 2.4 eV on Ni: Ni, majority 1.00 × 5 and minority 1.00 × 3, 0.10 × 2.", "The band gap runs from the top of the valence bands at a point near k = (0.58, −0.25, 0.42) in the minority spin to the bottom of the conduction bands at Γ in the other. The least direct gap within one spin lies at Γ. Here k is in the reciprocal axes of the conventional cell."]}, "run_times": {"relaxation_and_ground_state": ["The learned potential PET-OMat, first guess at the structure, which DFT may not use (18 atoms): 7 s on 4 vCPUs (AMD EPYC).", "r²SCAN+U single point, 4 runs (18 atoms): from 16 s (32 k-points, light settings) to 37 s (48 k-points, spin-polarised) on 4 vCPUs (Intel Xeon), summing to 1.8 min.", "r²SCAN+U single point, 6 runs (spin-polarised): from 9 s to 24 s (both of those: 36 atoms, 16 k-points, light settings) on 16 vCPUs, summing to 1.7 min.", "r²SCAN+U relaxation (18 atoms, 48 k-points, spin-polarised, 5 steps): 18 s on 16 vCPUs (Intel Xeon).", "r²SCAN+U single point with band energies, 2 runs (18 atoms, 196 k-points, spin-polarised): 22 s (bands at 37 k-points) and 24 s (bands at 22 k-points) on 16 vCPUs (Intel Xeon).", "Together these used 52 vCPU-minutes."]}}